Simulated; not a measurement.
{"formula": "C4H17N2O12P3Zn2", "space_group": "Pc", "property": "band gap", "method": {"name": "HSE06, without phonons or spin–orbit coupling, but for the values that name the coupling", "program": "dft"}, "notes": ["Coordinates of k are in the reciprocal axes of the conventional cell."], "structure": {"cell": {"a": 11.808, "b": 5.034, "c": 15.522, "beta": 129.05}, "sites": [["N", "2a", -0.0049, 0.0183, -0.0005], ["N", "2a", 0.4987, 0.2514, 0.6627], ["H", "2a", 0.0285, 0.0422, 0.576], ["H", "2a", 0.0109, 0.297, 0.2694], ["H", "2a", 0.0809, 0.0153, 0.9157], ["H", "2a", 0.1963, 0.3554, 0.5671], ["H", "2a", 0.1644, 0.2431, 0.0267], ["H", "2a", 0.2927, 0.0987, 0.6653], ["H", "2a", 0.3053, 0.2853, 0.2864], ["H", "2a", 0.3214, 0.2793, 0.4924], ["H", "2a", 0.3731, -0.0453, 0.5476], ["H", "2a", 0.4958, 0.4397, 0.6887], ["H", "2a", 0.5347, 0.1179, 0.7258], ["H", "2a", 0.5743, 0.2545, 0.6499], ["H", "2a", 0.6797, 0.2244, 0.2823], ["H", "2a", 0.8101, 0.2272, 0.9542], ["H", "2a", 0.9738, 0.4176, 0.0264], ["H", "2a", 0.9256, 0.1258, 0.4431], ["H", "2a", 0.8781, 0.3265, 0.8839], ["Zn", "2a", 0.4789, 0.1799, 0.9263], ["Zn", "2a", 0.8366, 0.208, 0.6241], ["C", "2a", 0.1224, 0.0415, 0.0009], ["C", "2a", 0.2418, 0.1567, 0.5798], ["C", "2a", 0.3551, 0.1556, 0.5625], ["C", "2a", 0.9078, 0.2669, 0.9633], ["P", "2a", 0.1573, 0.4295, 0.7745], ["P", "2a", 0.5756, 0.3159, 0.3728], ["P", "2a", 0.7423, 0.2845, 0.1784], ["O", "2a", 0.0341, 0.269, 0.6753], ["O", "2a", 0.0979, 0.4106, 0.3258], ["O", "2a", 0.2055, 0.3672, 0.2262], ["O", "2a", 0.2834, 0.269, 0.8686], ["O", "2a", 0.4598, 0.1859, 0.3774], ["O", "2a", 0.543, 0.2435, 0.2625], ["O", "2a", 0.5649, 0.3814, 0.877], ["O", "2a", 0.5922, 0.1753, 0.0855], ["O", "2a", 0.7284, 0.2112, 0.4675], ["O", "2a", 0.751, 0.4126, 0.6748], ["O", "2a", 0.7747, 0.2086, 0.2906], ["O", "2a", 0.863, 0.1541, 0.1817]], "relaxed_in": "r²SCAN+rVV10", "starting_structure": "a measured one from the Crystallography Open Database"}, "values": {"band_gap_eV": 6.66, "gap_type": "indirect", "valence_top_at": "zone-boundary point k = (0, 0.5, 0)", "conduction_bottom_at": "Γ", "least_direct_gap_eV": 6.72, "least_direct_gap_at": "Γ", "band_gap_with_spin_orbit_eV": 6.66}, "ground_state": {"method": "r²SCAN+rVV10", "program": "dft", "energy_above_hull_meV_per_atom": 43, "band_gap_eV": 5.3, "magnetic_order": "none"}, "notes_on_the_results": {"notes": ["Spin–orbit coupling doesn't change the gap in r²SCAN on this structure, and so is taken not to change HSE06's."], "on_the_method": {"known_error": "In our tests on 19 crystals other than halides to which it gave over 6 eV, HSE06 missed the measured gap, mostly an edge of absorption, by 0.65 eV on average, and was usually too narrow."}}, "run_times": {"this_property": ["HSE06 single point with band energies (80 atoms, 8 k-points, bands at 5 k-points): 48 s on 32 vCPUs (AMD EPYC).", "r²SCAN single point, 2 runs (80 atoms): 11 s (16 k-points) and 35 s (60 k-points) on 16 vCPUs (AMD EPYC).", "r²SCAN single point with band energies, 2 runs (80 atoms, 16 k-points): 29 s (bands at 21 k-points) and 49 s (bands at 62 k-points) on 16 vCPUs (AMD EPYC).", "r²SCAN+SOC single point with band energies (80 atoms, 16 k-points, with a search for the band edges over many further k-points): 5.5 min on 16 vCPUs (AMD EPYC).", "Together these used 2.4 vCPU-hours.", "Of these, the runs added for a study of the band edges with spin–orbit coupling (methods run: r²SCAN, r²SCAN+SOC) used 2.0 vCPU-hours.", "A calculation may also rest on runs that weren't added for it."]}}